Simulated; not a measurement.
{"formula": "ZrC", "space_group": "Fm-3m", "property": "sound speeds, the Debye temperature, and rough estimates of the thermal conductivity", "method": {"name": "Christoffel's equation for sound, starting from the crystal as relaxed in vdW-DF3-opt2", "program": "VASP 6.6.1", "run_in": "vdW-DF3-opt2", "by_quantity": ["Debye temperature, longitudinal speed of sound, transverse speed of sound: vdW-DF3-opt2, from the elastic constants"], "in_general": "The elastic constants, from strained cells in the ground state's own method, give the speeds and the Debye temperature. Cahill's model gives the conductivity of a glass, and Slack's formula a rough one for the crystal, with no scattering calculated and the anharmonicity guessed from Poisson's ratio. In our test on 51 measured crystals, with r²SCAN's elastic constants, Slack's was typically off by a factor of 2.6, either way. The ground state's own program gives the stresses. Our own scripts fit the elastic constants to them, and apply the published formulas."}, "structure": {"cell": {"a": 4.69}, "sites": [["Zr", "4a", 0, 0, 0], ["C", "4b", 0.5, 0.5, 0.5]], "relaxed_in": "vdW-DF3-opt2", "starting_structure": "a measured one from the Crystallography Open Database"}, "values": {"longitudinal_sound_speed_of_a_polycrystal_in_km/s": 8.28, "shear_sound_speed_of_a_polycrystal_in_km/s": 5.03, "Debye_mean_of_the_sound_speeds_in_km/s": 5.55, "highest_sound_speed_in_any_direction_in_km/s": 8.57, "lowest_sound_speed_in_any_direction_in_km/s": 4.8, "acoustic_impedance_of_a_polycrystal_in_MRayl": 55.0, "Debye_temperature_from_the_elastic_constants_in_K": 705, "least_lattice_thermal_conductivity_at_300_K_by_Cahill's_model_in_W/(m_K)": 1.39, "lattice_thermal_conductivity_at_300_K_by_Slack's_formula_in_W/(m_K)": null}, "notes_on_the_results": {"notes": ["Sound, from the elastic constants by VASP's vdW-DF3-opt2: in a polycrystal 8.28 km/s lengthwise and 5.03 in shear, from a bulk modulus of 231 GPa, a shear modulus of 168 GPa and a density of 6.64 g/cm³. Its acoustic impedance is 55.0 MRayl.", "The three waves' speeds in km/s are 8.57, 4.80 and 4.80 along a. Over all directions they range from 4.80 to 8.57.", "Debye temperature: 705 K, from a mean speed of 5.55 km/s, which is over the single crystal's directions and weights the slowest waves most.", "Cahill's model gives 1.39 W/(m K) at 300 K for the conductivity that its lattice would have as a glass, which is roughly the least that it could have.", "In vdW-DF3-opt2 it is a metal, whose electrons carry and scatter heat, so Slack's estimate is left out."]}, "run_times": {"this_calculation": ["The learned potential PET-OMat, finite-difference Hessian to precondition DFT's relaxation, 2 runs (2 atoms): 1 s each on 4 vCPUs (AMD EPYC).", "VASP, vdW-DF3-opt2 relaxation in a fixed cell for the elastic constants, 2 runs (2 atoms, 25×25×25 k-mesh, 1 step): 84 s to 1.9 min each on 16 vCPUs (AMD EPYC).", "Together these used 52 vCPU-minutes."]}}